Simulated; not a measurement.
{"formula": "Sr4ZnRe2O12", "space_group": "R-3m", "property": "spin–orbit splittings at the band edges", "method": {"name": "r²SCAN with spin–orbit coupling", "program": "dft", "known_error": "In our tests on 11 semiconductors with no atom heavier than tellurium, r²SCAN's split-off energies were typically 5% under the measured ones (in Carrier and Wei, arXiv:cond-mat/0403409), while its gaps are usually too narrow, and its spin splittings have had only one test against measurement (Sakano et al., arXiv:1205.3005)."}, "notes": ["The bands, and so the gap, were made self-consistent with spin–orbit coupling, with no atom moved.", "The crystal has an inversion, which with time reversal keeps every level twofold, so no band's spins are split.", "Coordinates of k are in the reciprocal axes of the conventional cell.", "The remaining notes are on the crystal's structure and ground state.", "The gap of an oxide of Zn, Cd, In or tetravalent Sn in r²SCAN is often half the real one."], "values": {"r²SCAN_gap_without_the_coupling_eV": 2.32, "r²SCAN_gap_with_the_coupling_eV": 2.27, "valence_top_at": "zone-boundary point k = (0, 0, 1.5)", "conduction_bottom_at": "zone-boundary point k = (0, 0, 1.5)", "valence_spin_splitting_meV": 0, "valence_spin_splitting_coefficient_α_eV_Å": 0, "conduction_spin_splitting_meV": 0, "conduction_spin_splitting_coefficient_α_eV_Å": 0}, "structure": {"cell": {"a": 5.545, "c": 26.838}, "sites": [["Sr", "6c", 0, 0, 0.1318], ["Sr", "6c", 0, 0, 0.2922], ["Zn", "3a", 0, 0, 0], ["Re", "6c", 0, 0, 0.4213], ["O", "18h", 0.1582, 0.8418, 0.6227], ["O", "18h", 0.1622, 0.8378, 0.4566]], "relaxed_in": "r²SCAN", "starting_structure": "a calculated one from the Materials Cloud three-dimensional crystals database, as copied in the data set Massive Atomic Diversity"}, "ground_state": {"method": "r²SCAN", "program": "dft", "energy_above_hull_meV_per_atom": 7, "magnetic_order": "none"}, "notes_on_the_results": {"notes": ["Without the coupling, neither edge is a threefold level that lies clear of the other bands, so no split-off energy is given."]}, "run_times": {"this_property": ["r²SCAN+SOC single point with band energies (19 atoms, 32 k-points, with a search for the band edges over many further k-points): 10 s on 16 vCPUs (AMD EPYC)."]}}